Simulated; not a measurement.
{"material": "amorphous Hf₀.₉Al₀.₁O₁.₉₅ on Ge", "family": "amorphous insulators on silicon, germanium and other cubic channels", "design": {"channel": "Ge", "host": "Hf", "guest": "Al", "share": 0.1, "nitrogen": 0}, "what": "one cell of amorphous Hf₀.₉Al₀.₁O₁.₉₅", "formula": "Al4Hf31O68", "method": "Quenched from the melt with the learned potential PET-MAD, which also gave the vibrations, and relaxed with its cell in r²SCAN (our DFT code). The gap with vibrations is from one snapshot, so its difference from the gap at rest is noisy. A gap is at Γ. It passes over one filled level for every 20 anions, and up to as many empty ones that are spread over fewer than ten atoms. The optical permittivity is from r²SCAN in VASP.", "check_against_measurements": {"summary": "This method failed its check, against internal photoemission from one group on 12 channels and photoemission from seven groups on silicon. Between channels, a change in the insulator's conduction edge over the channel's valence edge was 0.68 eV off (root mean square), where 0.5 was allowed and predicting no change gives 0.70. A change of insulator was 0.69 eV off for electrons, against 0.64, and 0.87 for holes, against 0.92. Without silica, both were about twice as far off as predicting no change. Against internal photoemission, the conduction edges of insulators other than silica lay 0.5 eV too low on silicon, on average, and 0.5 eV too high on germanium. Barriers for holes were 0.7 eV too high on average, and Al₂O₃'s and HfO₂'s on silicon 0.9 to 2.3 eV too high. Nine of the alloy channels weren't compared, SiGe among them. The channel's gap, which the barrier for electrons subtracts, is unchecked, as are the density, the permittivity and the bonds.", "properties": {}}, "caveats": ["By our own rule, a cell is partly crystallised if its cations' strongest Bragg peak is over half a perfect crystal's. Glassy ones have 0.15 to 0.4 of it, and some lie between.", "The hybrid's gaps of these glasses can miss those of real films by about 2 eV either way. Silica's is 9.9 eV against a measured 8.9 (Afanas'ev and Stesmans, 2000)."], "quench_ps": 13.8, "partly_crystallised": false, "density_g_cm3": 7.915, "optical_permittivity_zz": 3.779, "gap_ev": {"r2scan": 4.652, "hse06": 5.725, "dielectric_dependent_pbe0": 6.618, "dielectric_dependent_pbe0_with_vibrations": 5.947}, "cations": {"Al": {"anions_around": 4.25, "median_bond_angstrom": 1.786}, "Hf": {"anions_around": 6.194, "median_bond_angstrom": 2.095}}, "largest_force_left_ev_angstrom": 0.064, "structure_from_learned_potential": {"lattice_angstrom": [[11.224, 0.0, 0.0], [0.0, 11.224, 0.0], [0.0, 0.0, 11.224]], "sites_fractional": [["O", 0.2688, 0.4002, 0.9009], ["O", 0.7388, 0.2907, 0.972], ["O", 0.0876, 0.5053, 0.735], ["Hf", 0.8318, 0.3313, 0.8053], ["O", 0.6842, 0.0839, 0.5893], ["O", 0.3375, 0.892, 0.3823], ["Hf", 0.9201, 0.9729, 0.0434], ["O", 0.5476, 0.5916, 0.6442], ["O", 0.6887, 0.5791, 0.9982], ["Hf", 0.8946, 0.6588, 0.4109], ["O", 0.723, 0.461, 0.7514], ["O", 0.1309, 0.458, 0.3269], ["O", 0.725, 0.081, 0.1046], ["Al", 0.5737, 0.1901, 0.5737], ["O", 0.4378, 0.4891, 0.4243], ["Hf", 0.9589, 0.1324, 0.3609], ["O", 0.9999, 0.6693, 0.5497], ["Hf", 0.821, 0.0134, 0.7135], ["O", 0.1283, 0.739, 0.8434], ["Hf", 0.6276, 0.0989, 0.2587], ["Hf", 0.0897, 0.8889, 0.2654], ["O", 0.2433, 0.3973, 0.5877], ["Hf", 0.64, 0.4029, 0.0842], ["O", 0.1673, 0.7354, 0.3003], ["O", 0.1003, 0.0191, 0.4023], ["Hf", 0.9156, 0.2848, 0.0702], ["O", 0.086, 0.2824, 0.0069], ["O", 0.07, 0.5512, 0.0477], ["O", 0.8955, 0.4751, 0.4336], ["O", 0.518, 0.2122, 0.9674], ["Hf", 0.1451, 0.5844, 0.2146], ["O", 0.6032, 0.2776, 0.2145], ["Hf", 0.7298, 0.7739, 0.9558], ["O", 0.5408, 0.507, 0.2012], ["Hf", 0.4603, 0.8202, 0.8853], ["O", 0.5095, 0.7479, 0.4757], ["O", 0.3072, 0.9163, 0.8607], ["Hf", 0.4076, 0.3042, 0.8614], ["Al", 0.7605, 0.0053, 0.4762], ["O", 0.2246, 0.9425, 0.159], ["Al", 0.9992, 0.3875, 0.3561], ["Hf", 0.6227, 0.7565, 0.6163], ["Hf", 0.3899, 0.0411, 0.7528], ["Hf", 0.1022, 0.014, 0.5853], ["O", 0.032, 0.2703, 0.4599], ["Hf", 0.0802, 0.3382, 0.6238], ["O", 0.4927, 0.0118, 0.1931], ["O", 0.7938, 0.8513, 0.1128], ["Hf", 0.5744, 0.5471, 0.821], ["Hf", 0.3821, 0.8814, 0.2134], ["Hf", 0.8878, 0.5738, 0.0689], ["Hf", 0.3385, 0.8362, 0.5452], ["O", 0.2968, 0.5506, 0.13], ["O", 0.5324, 0.1787, 0.4162], ["O", 0.2904, 0.6584, 0.6079], ["O", 0.953, 0.6107, 0.2365], ["O", 0.8839, 0.6964, 0.944], ["O", 0.881, 0.353, 0.6304], ["O", 0.6352, 0.7351, 0.802], ["O", 0.9126, 0.4302, 0.9438], ["O", 0.7905, 0.9411, 0.8861], ["O", 0.5065, 0.444, 0.965], ["O", 0.478, 0.188, 0.7006], ["O", 0.9671, 0.035, 0.2042], ["O", 0.4564, 0.4245, 0.7402], ["O", 0.0343, 0.8302, 0.0963], ["Hf", 0.098, 0.1469, 0.861], ["O", 0.8088, 0.4261, 0.1452], ["O", 0.688, 0.9386, 0.3489], ["O", 0.7272, 0.6976, 0.3057], ["O", 0.6149, 0.3397, 0.548], ["O", 0.9171, 0.1394, 0.9644], ["O", 0.0173, 0.2997, 0.7967], ["O", 0.961, 0.2782, 0.2459], ["O", 0.7553, 0.1655, 0.787], ["O", 0.1563, 0.8436, 0.5973], ["O", 0.3402, 0.7806, 0.0436], ["O", 0.0877, 0.9965, 0.9571], ["O", 0.9131, 0.0386, 0.5325], ["O", 0.7826, 0.1336, 0.3687], ["O", 0.2994, 0.0088, 0.6028], ["Hf", 0.7527, 0.4596, 0.5576], ["Hf", 0.1035, 0.4419, 0.908], ["O", 0.9968, 0.0218, 0.7441], ["O", 0.7561, 0.8811, 0.6014], ["O", 0.5413, 0.992, 0.8615], ["O", 0.1374, 0.1735, 0.6645], ["Hf", 0.6587, 0.1142, 0.9414], ["O", 0.4655, 0.7187, 0.2311], ["Hf", 0.1201, 0.6768, 0.6772], ["Hf", 0.5674, 0.6305, 0.3466], ["Hf", 0.549, 0.3571, 0.3699], ["Al", 0.7776, 0.8394, 0.2663], ["O", 0.7531, 0.6426, 0.539], ["O", 0.6725, 0.4781, 0.3884], ["O", 0.9176, 0.8328, 0.3426], ["O", 0.2847, 0.1582, 0.8486], ["Hf", 0.3813, 0.5034, 0.5938], ["O", 0.4654, 0.8582, 0.6818], ["O", 0.4314, 0.6431, 0.8837], ["Hf", 0.1787, 0.8431, 0.9777], ["Hf", 0.4421, 0.6161, 0.0749], ["O", 0.5643, 0.7913, 0.0261]]}, "structure_after_r2scan": {"lattice_angstrom": [[11.087, -0.017, 0.094], [-0.017, 11.56, -0.191], [0.094, -0.191, 11.02]], "sites_fractional": [["O", 0.263, 0.3913, 0.8814], ["O", 0.7418, 0.289, 0.9676], ["O", 0.0871, 0.5096, 0.7319], ["Hf", 0.8338, 0.3288, 0.7979], ["O", 0.6741, 0.0736, 0.592], ["O", 0.3393, 0.8807, 0.3834], ["Hf", 0.9207, 0.982, 0.0481], ["O", 0.5553, 0.5886, 0.6429], ["O", 0.6753, 0.5791, 0.9961], ["Hf", 0.8941, 0.6606, 0.4091], ["O", 0.7276, 0.459, 0.7512], ["O", 0.1263, 0.4579, 0.3078], ["O", 0.7277, 0.087, 0.1049], ["Al", 0.5773, 0.1884, 0.5755], ["O", 0.4384, 0.4867, 0.4286], ["Hf", 0.9588, 0.1341, 0.3683], ["O", 0.9979, 0.6767, 0.5501], ["Hf", 0.8262, 0.0112, 0.7112], ["O", 0.1251, 0.7504, 0.8448], ["Hf", 0.6246, 0.0978, 0.2641], ["Hf", 0.0853, 0.8885, 0.27], ["O", 0.2518, 0.3959, 0.5863], ["Hf", 0.624, 0.3878, 0.0809], ["O", 0.1522, 0.7343, 0.2998], ["O", 0.1019, 0.0208, 0.406], ["Hf", 0.9099, 0.2895, 0.0715], ["O", 0.0833, 0.2917, 0.0094], ["O", 0.0612, 0.5578, 0.0384], ["O", 0.9014, 0.4802, 0.4326], ["O", 0.5252, 0.2273, 0.976], ["Hf", 0.137, 0.5871, 0.2054], ["O", 0.5996, 0.2731, 0.2182], ["Hf", 0.7334, 0.7851, 0.9549], ["O", 0.5335, 0.5009, 0.1986], ["Hf", 0.4614, 0.8177, 0.8856], ["O", 0.507, 0.7382, 0.4787], ["O", 0.3131, 0.9209, 0.8669], ["Hf", 0.4115, 0.3055, 0.8561], ["Al", 0.7577, 0.0001, 0.4763], ["O", 0.2276, 0.9358, 0.1649], ["Al", 0.0002, 0.3855, 0.3531], ["Hf", 0.6266, 0.7536, 0.6165], ["Hf", 0.3974, 0.0401, 0.7608], ["Hf", 0.1141, 0.0132, 0.589], ["O", 0.0426, 0.2747, 0.4537], ["Hf", 0.0897, 0.3342, 0.6216], ["O", 0.493, 0.0082, 0.1942], ["O", 0.7918, 0.8608, 0.1152], ["Hf", 0.58, 0.5471, 0.8224], ["Hf", 0.3884, 0.8748, 0.211], ["Hf", 0.8718, 0.5699, 0.0633], ["Hf", 0.341, 0.8301, 0.5487], ["O", 0.2917, 0.5549, 0.1173], ["O", 0.5276, 0.1783, 0.4194], ["O", 0.2894, 0.6588, 0.6122], ["O", 0.9435, 0.6118, 0.2295], ["O", 0.8752, 0.6906, 0.9412], ["O", 0.8863, 0.3527, 0.6232], ["O", 0.639, 0.7365, 0.8014], ["O", 0.9082, 0.4298, 0.9396], ["O", 0.7986, 0.9418, 0.886], ["O", 0.4979, 0.4456, 0.9611], ["O", 0.4818, 0.19, 0.7078], ["O", 0.9688, 0.0363, 0.213], ["O", 0.4631, 0.4235, 0.7363], ["O", 0.0293, 0.8403, 0.0948], ["Hf", 0.1016, 0.1532, 0.8684], ["O", 0.7938, 0.426, 0.142], ["O", 0.6808, 0.9379, 0.3482], ["O", 0.7221, 0.6967, 0.3048], ["O", 0.6291, 0.331, 0.5467], ["O", 0.9201, 0.1424, 0.9689], ["O", 0.0195, 0.2993, 0.7944], ["O", 0.9465, 0.2759, 0.2494], ["O", 0.7631, 0.1624, 0.7833], ["O", 0.1578, 0.8431, 0.5998], ["O", 0.3397, 0.7788, 0.041], ["O", 0.0934, 0.0067, 0.9625], ["O", 0.9112, 0.0407, 0.5351], ["O", 0.78, 0.1274, 0.374], ["O", 0.3068, 0.0024, 0.6089], ["Hf", 0.7573, 0.4618, 0.5564], ["Hf", 0.1, 0.4442, 0.903], ["O", 0.0039, 0.0264, 0.7458], ["O", 0.7579, 0.879, 0.5976], ["O", 0.5465, 0.9965, 0.8663], ["O", 0.1465, 0.1751, 0.6604], ["Hf", 0.662, 0.1195, 0.942], ["O", 0.4662, 0.7126, 0.2308], ["Hf", 0.1165, 0.6799, 0.6795], ["Hf", 0.5637, 0.6213, 0.3449], ["Hf", 0.5489, 0.3534, 0.3771], ["Al", 0.7713, 0.8357, 0.2683], ["O", 0.7558, 0.6413, 0.5389], ["O", 0.6716, 0.4756, 0.3892], ["O", 0.9113, 0.8326, 0.346], ["O", 0.2903, 0.1555, 0.8564], ["Hf", 0.3827, 0.5084, 0.6003], ["O", 0.4692, 0.8535, 0.6865], ["O", 0.4336, 0.6445, 0.8789], ["Hf", 0.1798, 0.8536, 0.9812], ["Hf", 0.444, 0.6143, 0.0707], ["O", 0.5645, 0.7964, 0.0286]]}, "run_times": ["r²SCAN and HSE06 on the channel's crystal in our DFT code (8 atoms): 44 s on 16 vCPUs (Intel Xeon).", "melt, quench and vibrations of the glass with PET-MAD, 6 runs (103 atoms): 2,058 to 2,235 s each on 4 vCPUs (AMD EPYC).", "r²SCAN relaxation of the glass in our DFT code, 6 runs (103 atoms): 117 to 565 s each on 16 vCPUs (AMD EPYC, Intel Xeon).", "levels of the glass in our DFT code, once with HSE06 and twice with dielectric-dependent PBE0, 6 runs (103 atoms): 446 to 1,844 s each on 16 vCPUs (AMD EPYC, Intel Xeon).", "melt and quench of the insulator on the channel with PET-MAD, 10 runs (228 atoms): 587 to 1,546 s each on 16 vCPUs (AMD EPYC, Intel Xeon).", "r²SCAN relaxation of the stack in our DFT code, 10 runs (228 atoms): 401 to 792 s each on 16 vCPUs (AMD EPYC, Intel Xeon)."]}